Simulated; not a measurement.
{"formula": "SrPdIn", "space_group": "C2/m", "property": "optical response and colour of a metal", "method": {"name": "r²SCAN", "program": "dft", "known_error": "In our tests on 21 metals, its reflectance near 633 nm missed the measured one by 4 percentage points in the median, but by 19 to 28 in copper, TiN and AuAl₂, and in an earlier test by 38 in VN."}, "notes": ["The spectrum is that of independent particles, without local fields or spin–orbit coupling. The free electrons' damping isn't calculated, but taken as 0.1 eV. The transitions between bands are smeared by 0.1 eV, and their lifetimes, which would smooth peaks and dips, are left out.", "A reflectance is a flat surface's at normal incidence, and the colour is that of its mirror reflection in daylight. They and ε are means over polarisations. The film is free-standing and has that mean ε, and the sunlight is AM1.5G. The sphere is far smaller than the wavelength, and a value for a range is a mean over photon energy.", "The lowest plasmon is taken as the first energy at which ε₁ rises through zero with an ε₂ under 2, or under 5 if that zero is sharp. The strongest peak of energy loss can lie far higher. Over 8 eV ε₁ often grazes zero, so the plasmon can be many eV wide, and another zero could have counted. Its energy hasn't been tested against measurement."], "caution": "The crystal's structure or ground state is in some doubt; see the notes after the results.", "values": {"unscreened_plasma_energy_of_free_electrons_eV": 4.08, "least_unscreened_plasma_energy_over_polarisations_eV": 2.55, "polarisation_of_plasmon_and_onset": "in the direction in which the crystal conducts best", "lowest_plasmon_eV": 10.25, "interband_onset_eV": null, "reflectance_percent": {"450 nm": 45, "550 nm": 60, "633 nm": 68, "650 nm": 69}, "permittivity_at_633_nm": {"ε1": -9.4, "ε2": 9.7}, "interband_ε2": {"0.5 eV": 36, "0.75 eV": 37, "1 eV": 43, "1.25 eV": 32, "1.5 eV": 20, "2 eV": 9.1, "3 eV": 6.6, "5 eV": 4.1}, "plasmonic_quality_−ε1/ε2_at_633_nm": 0.96, "colour_CIELAB": {"L*": 82, "a*": 0, "b*": 14, "C*": 14}, "sunlight_absorbed_by_an_opaque_piece_percent": 36, "daylight_through_a_10_nm_film_percent": 42, "width_of_hyperbolic_range_eV": 0.0, "absorption_of_a_small_sphere_in_water_um2_per_um3": {"400 to 700 nm": 32, "700 to 1350 nm": 4.6}, "mean_interband_ε2_from_800_to_2500_nm": 34}, "structure": {"cell": {"a": 12.423, "b": 4.572, "c": 5.705, "beta": 99.82}, "sites": [["Sr", "4i", 0.1222, 0, 0.3175], ["Pd", "4i", 0.2087, 0, 0.8649], ["In", "4i", 0.4079, 0, 0.1895]], "relaxed_in": "r²SCAN", "starting_structure": "a calculated one from the Alexandria database"}, "ground_state": {"method": "r²SCAN", "program": "dft", "energy_above_hull_meV_per_atom": 26, "magnetic_order": "none"}, "notes_on_the_results": {"notes": ["The free electrons' plasma energy is 4.08 eV (5.2 along b, 4.0 nearly perpendicular to the bc plane and 2.6 at 8° from c). The plasmon is given for light polarised in the direction in which the crystal conducts best. That polarisation's ε₁ first rises through zero at 5.44 eV, but with an ε₂ of 2.9 that is too damped to count as a plasmon. With such a loss a zero counts only if its width is under a fifth of its energy, and this one's width is 4.55 eV. The lowest zero that is sharp, or has little loss, is the plasmon at 10.25 eV.", "Up to 8 eV, the mean ε₂ of the transitions between bands has local peaks of 43 at 1.0 eV and 6.1 at 4.3 eV. For light polarised in the direction in which the crystal conducts best, the ε₂ of the transitions between bands is already over 1 at 0.3 eV, the lowest energy that is looked at, so no onset is given. A clear window, in which it stays under 1 just above the plasmon, is looked for only where the plasmon lies under 5 eV.", "At 633 nm, by axis, ε is −13 + 8.8i at 50° from a, −12 + 8.0i along b and −3.8 + 12i at 40° from c. Depending on the polarisation, the reflectance runs from 54 to 74%, a contrast of 20 points.", "Between 0.5 and 5 eV, a small sphere of it in water absorbs with its most prominent peak at 3.76 eV, where its cross-section for each volume is 74 μm² per μm³ and ε is −2.5 + 3.9i for the polarisation that absorbs most. By 5 eV that cross-section has risen further, to 95. The sphere's plasmon needs ε₁ near −3.5 and a small ε₂.", "From 2.82 eV to 4.36 eV, ε₁ is negative for one polarisation and positive for another, and that is the widest of several such stretches. But to count as hyperbolic it has to be larger in size than ε₂ in both, and no such range is 0.05 eV wide. Within that stretch it comes nearest at 4.01 eV, where ε is −1.1 + 3.7i along b and 1.6 + 5.6i at 3° from a.", "The remaining notes are on the crystal's structure and ground state.", "The crystal lies 26 meV per atom above another structure of this formula, one from the Materials Project in space group Pnma."]}, "run_times": {"this_property": ["r²SCAN single point with independent-particle optics (6 atoms, 420 k-points, 210-point k-mesh for the optics, 107 bands, k·p interpolation between the k-points): 2.5 min on 4 vCPUs (Intel Xeon)."]}}